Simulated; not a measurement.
{"material": "amorphous SiO₂/largely crystalline HfO₂ with an oxide layer of 50% Lu and 50% Mg", "family": "dipole layers between amorphous silica and largely crystalline hafnia", "design": {"dopant": "Mg", "codopant": "Lu", "share": 50}, "added_cations_1e14_per_cm2": {"Lu": 3.63, "Mg": 3.63}, "method": "Learned potentials made this structure. NEP89 quenched the two films, and PET-MAD relaxed them, and then, with every mass set to 25 u, melted the middle of the stack at 5000 K, held it at 3200 K for 4.5 ps, cooled it to 1400 K in 9 ps and then to 100 K, and relaxed it. r²SCAN at 500 eV (PAW, Γ point, dipole correction) then relaxed it for up to 12 steps, towards 0.12 eV/Å. Atoms tagged 0 stayed where the potentials put them, and those tagged 2 moved as one body. The undoped stacks' and crystalline oxides' values were calculated beforehand in the DFT code, with the same PAW files. A threshold shift is the vacuum step of a blank, which is the same stack with a layer of HfO₂, less this stack's.", "check_against_measurements": "This method missed its check: for six elements, differences between mean shifts were 0.32 V off, where 0.25 was allowed and predicting no change gives 0.44. That supports a large change's direction, and not its size. The other quantities are unchecked. No measured shift was compared for Lu.", "limits": "There is no silicon channel, gate metal or fixed charge, and the layer was put at the interface by hand. The potentials have no explicit long-range electrostatics. PET-MAD's energies favour large dipoles more than r²SCAN's do, so it probably exaggerates differences between layers. The slab's free faces can set its gap. The melt's height is fixed by an assumed volume for each oxide, which the added thickness mostly repeats.", "note": "This is one small glass. Its step scatters from glass to glass by 0.6 to 1.2 V, depending on the layer, so only the mean of many is a prediction. A state's shares are as the DFT code divides it among the atoms, and another division would give other shares.", "zero_of_the_shifts": "The blank only adds HfO₂ to HfO₂, which should shift nothing, yet its vacuum step lies 0.26 ± 0.05 V from that of the stack with no layer, for an unknown cause. So the zero of these shifts is unsure by about that much, and those from the blank were mostly more negative than the measured ones.", "threshold_shift_of_all_cells_V": {"mean": -0.289, "standard_error": 0.077, "cells": 128, "mean_from_the_stack_with_no_layer": -0.025}, "r2SCAN": {"vacuum_step_hafnia_less_silica_eV": -1.272, "slab_gap_eV": 3.863, "highest_filled_state_shares": {"O": 0.93, "Si": 0.0, "Hf": 0.03, "Lu": 0.03, "Mg": 0.0}, "lowest_empty_state_shares": {"O": 0.4, "Si": 0.0, "Hf": 0.6, "Lu": 0.0, "Mg": 0.0}, "threshold_shift_V": -0.321, "largest_force_left_eV_per_angstrom": 0.116, "dopants": {"Lu": {"effective_coordination_number": 4.66, "oxygen_bond_angstrom": 2.176, "share_of_its_oxygens_on_Si": 0.14, "share_of_its_oxygens_on_Hf": 0.71}, "Mg": {"effective_coordination_number": 3.88, "oxygen_bond_angstrom": 1.987, "share_of_its_oxygens_on_Si": 0.54, "share_of_its_oxygens_on_Hf": 0.54}}, "Si_O_Si_bridges": 44, "oxygens_on_one_Si": 8, "O_O_bonds": 0}, "structure_from_the_learned_potentials": {"cell_angstrom": [10.5, 10.5, 28.0], "elements": "O O O Si O Si O Si O O O Si Si O Si O Si O O Si O O O Si Si O O O Si Si O Si O Si O Si O Si O Si O O Si O Si O O O O Si O O O O O O O O O O Si O Si O Si O O O O O Si O O O O O Hf O Hf Hf Hf Hf O O O O Hf O O Hf O O Hf O O Hf O O Hf O O O Hf O O O O Hf O Hf Hf O O O Hf O Hf O Hf O Hf O O Hf O O O O O O O O O O Hf Hf O Hf O Hf O O Hf O O O O O O Lu Mg Mg O O Mg O Lu O Lu Mg Lu O", "tags": "000101100101110000010110110111000110101010011011010010101100001101010001111121112211212122222212221121112121221222111212111222212112112122122112111111111111111111", "positions_angstrom": [[5.747, 2.725, 7.353], [1.735, 3.892, 5.385], [0.318, 4.396, 7.531], [6.45, 2.82, 8.845], [6.294, 5.914, 7.214], [4.416, 2.884, 11.369], [1.834, 4.015, 9.66], [0.259, 4.372, 5.904], [9.318, 0.576, 5.123], [3.672, 4.35, 11.663], [5.131, 6.697, 5.118], [0.448, 8.395, 11.666], [0.725, 4.982, 8.964], [9.674, 9.183, 12.295], [8.843, 1.992, 5.783], [10.344, 5.91, 5.501], [7.461, 5.685, 8.316], [9.013, 8.357, 5.763], [1.593, 8.544, 7.487], [8.198, 0.48, 10.215], [6.5, 4.325, 5.162], [7.89, 9.391, 10.028], [0.364, 6.797, 11.925], [5.953, 2.95, 5.764], [1.554, 7.992, 9.0], [5.532, 8.849, 9.534], [3.918, 0.04, 8.35], [10.01, 5.104, 10.036], [10.193, 5.331, 11.663], [4.202, 8.947, 8.689], [9.634, 3.344, 5.293], [9.035, 6.769, 5.965], [1.346, 0.962, 8.156], [2.174, 3.765, 11.218], [4.002, 10.336, 12.233], [6.416, 5.857, 5.584], [0.447, 8.564, 10.016], [2.049, 9.017, 6.004], [7.192, 1.467, 9.372], [10.226, 0.905, 8.186], [7.202, 6.712, 9.568], [4.352, 7.884, 7.456], [3.193, 3.701, 6.113], [1.442, 6.408, 8.814], [6.806, 8.17, 10.255], [0.735, 9.336, 5.147], [3.008, 8.379, 9.658], [2.817, 2.208, 11.266], [9.304, 1.963, 7.352], [4.498, 0.841, 13.383], [8.743, 6.346, 7.538], [9.842, 10.011, 7.46], [0.902, 4.239, 12.097], [4.4, 3.028, 5.2], [8.267, 0.812, 11.803], [3.531, 5.275, 6.594], [5.288, 3.048, 10.0], [6.432, 7.85, 11.789], [7.236, 1.981, 5.448], [2.794, 10.474, 6.112], [9.833, 9.723, 5.859], [7.792, 6.409, 5.01], [9.392, 0.21, 12.848], [0.755, 1.904, 16.545], [3.943, 6.858, 6.22], [9.704, 0.855, 9.701], [7.516, 4.09, 8.632], [10.262, 9.73, 16.667], [2.828, 7.73, 5.407], [3.059, 2.506, 7.235], [2.815, 0.906, 7.465], [5.343, 10.47, 14.477], [2.477, 2.857, 19.387], [5.974, 0.425, 19.02], [4.152, 7.685, 14.223], [8.068, 7.891, 14.536], [0.485, 5.579, 22.56], [8.937, 2.914, 15.616], [0.756, 6.038, 18.869], [7.416, 5.942, 18.927], [2.236, 8.243, 21.455], [7.484, 5.579, 22.56], [9.349, 5.676, 19.2], [8.548, 8.312, 18.671], [7.486, 6.832, 20.976], [5.509, 2.833, 19.394], [9.234, 8.242, 21.458], [3.904, 9.367, 18.009], [7.483, 4.108, 21.172], [5.731, 2.992, 21.462], [0.484, 9.358, 21.172], [9.233, 4.431, 22.987], [7.486, 0.327, 22.566], [7.482, 1.581, 20.984], [9.373, 5.571, 15.607], [0.484, 0.326, 22.566], [5.739, 9.68, 22.987], [2.234, 4.429, 22.99], [7.391, 2.122, 18.809], [9.324, 2.507, 19.343], [7.487, 9.36, 21.169], [5.341, 5.531, 19.005], [4.125, 5.671, 15.196], [3.141, 1.407, 14.074], [5.729, 1.624, 22.938], [1.754, 0.391, 18.662], [2.232, 6.872, 22.928], [9.418, 1.025, 15.947], [5.734, 6.874, 22.93], [3.983, 5.579, 22.558], [3.914, 0.766, 18.931], [3.981, 4.106, 21.17], [9.232, 9.678, 22.99], [9.236, 1.622, 22.938], [4.329, 8.929, 15.826], [7.414, 3.957, 18.021], [0.726, 2.284, 18.626], [2.232, 1.619, 22.941], [1.483, 9.194, 17.559], [5.732, 4.434, 22.984], [4.014, 7.175, 18.787], [7.328, 6.472, 17.07], [2.513, 9.803, 15.918], [2.232, 2.989, 21.465], [0.484, 6.831, 20.975], [3.984, 6.832, 20.975], [2.237, 9.677, 22.985], [4.834, 4.386, 16.552], [9.237, 6.872, 22.932], [0.66, 4.196, 17.855], [4.006, 7.093, 16.719], [0.484, 1.579, 20.983], [8.584, 0.185, 14.296], [2.358, 4.854, 15.069], [9.232, 2.991, 21.464], [4.158, 3.987, 18.358], [3.981, 1.58, 20.983], [5.737, 8.243, 21.456], [2.12, 7.958, 19.308], [3.986, 0.326, 22.565], [3.989, 9.359, 21.172], [8.023, 0.774, 17.406], [6.94, 9.341, 18.249], [0.484, 4.106, 21.173], [3.832, 1.916, 17.376], [6.038, 5.364, 14.37], [2.794, 5.487, 18.72], [0.24, 1.001, 13.135], [1.791, 8.997, 12.289], [7.36, 6.525, 13.184], [2.038, 0.537, 12.537], [7.066, 9.518, 14.61], [8.825, 5.215, 12.434], [0.636, 7.264, 17.318], [3.686, 8.471, 12.446], [5.84, 8.029, 19.342], [0.4, 4.172, 15.735], [6.304, 9.074, 16.412], [9.099, 7.526, 16.39], [2.611, 1.346, 15.907], [7.455, 4.584, 15.954], [5.2, 2.126, 12.562]]}, "structure_after_r2SCAN": {"cell_angstrom": [10.5, 10.5, 28.0], "elements": "O O O Si O Si O Si O O O Si Si O Si O Si O O Si O O O Si Si O O O Si Si O Si O Si O Si O Si O Si O O Si O Si O O O O Si O O O O O O O O O O Si O Si O Si O O O O O Si O O O O O Hf O Hf Hf Hf Hf O O O O Hf O O Hf O O Hf O O Hf O O Hf O O O Hf O O O O Hf O Hf Hf O O O Hf O Hf O Hf O Hf O O Hf O O O O O O O O O O Hf Hf O Hf O Hf O O Hf O O O O O O Lu Mg Mg O O Mg O Lu O Lu Mg Lu O", "tags": "000101100101110000010110110111000110101010011011010010101100001101010001111121112211212122222212221121112121221222111212111222212112112122122112111111111111111111", "positions_angstrom": [[5.747, 2.725, 7.353], [1.735, 3.892, 5.385], [0.318, 4.396, 7.531], [6.474, 2.816, 8.82], [6.294, 5.914, 7.214], [4.466, 2.892, 11.304], [1.865, 3.976, 9.608], [0.259, 4.372, 5.904], [9.318, 0.576, 5.123], [3.725, 4.36, 11.581], [5.131, 6.697, 5.118], [0.525, 8.361, 11.639], [0.787, 4.985, 8.939], [9.746, 9.19, 12.184], [8.843, 1.992, 5.783], [10.344, 5.91, 5.501], [7.461, 5.685, 8.316], [9.013, 8.357, 5.763], [1.593, 8.544, 7.487], [8.206, 0.474, 10.153], [6.5, 4.325, 5.162], [7.951, 9.388, 9.91], [0.399, 6.777, 11.961], [5.953, 2.95, 5.764], [1.614, 7.953, 8.981], [5.581, 8.871, 9.467], [3.918, 0.04, 8.35], [10.084, 5.157, 10.004], [10.262, 5.309, 11.636], [4.228, 8.958, 8.672], [9.634, 3.344, 5.293], [9.035, 6.769, 5.965], [1.346, 0.962, 8.156], [2.231, 3.752, 11.162], [4.112, 10.344, 12.013], [6.416, 5.857, 5.584], [0.489, 8.482, 9.989], [2.049, 9.017, 6.004], [7.197, 1.443, 9.304], [10.226, 0.905, 8.186], [7.212, 6.708, 9.568], [4.352, 7.884, 7.456], [3.193, 3.701, 6.113], [1.576, 6.371, 8.762], [6.852, 8.203, 10.19], [0.735, 9.336, 5.147], [3.056, 8.37, 9.651], [2.885, 2.209, 11.181], [9.304, 1.963, 7.352], [4.59, 0.817, 13.198], [8.743, 6.346, 7.538], [9.842, 10.011, 7.46], [0.972, 4.224, 12.055], [4.4, 3.028, 5.2], [8.246, 0.777, 11.74], [3.531, 5.275, 6.594], [5.32, 3.072, 9.944], [6.484, 7.947, 11.73], [7.236, 1.981, 5.448], [2.794, 10.474, 6.112], [9.833, 9.723, 5.859], [7.792, 6.409, 5.01], [9.467, 0.223, 12.702], [0.932, 1.871, 16.317], [3.943, 6.858, 6.22], [9.724, 0.876, 9.699], [7.516, 4.09, 8.632], [10.448, 9.688, 16.419], [2.828, 7.73, 5.407], [3.059, 2.506, 7.235], [2.815, 0.906, 7.465], [5.446, 10.448, 14.278], [2.677, 2.818, 19.119], [6.156, 0.389, 18.785], [4.341, 7.658, 14.013], [8.22, 7.905, 14.34], [0.67, 5.561, 22.293], [9.104, 2.877, 15.439], [0.944, 6.008, 18.62], [7.603, 5.884, 18.696], [2.421, 8.226, 21.188], [7.669, 5.562, 22.293], [9.539, 5.615, 18.952], [8.781, 8.311, 18.487], [7.671, 6.814, 20.709], [5.678, 2.793, 19.134], [9.419, 8.225, 21.191], [4.062, 9.336, 17.767], [7.668, 4.09, 20.905], [5.917, 2.974, 21.195], [0.669, 9.34, 20.905], [9.418, 4.414, 22.72], [7.671, 0.31, 22.299], [7.667, 1.564, 20.717], [9.549, 5.548, 15.362], [0.67, 0.309, 22.299], [5.924, 9.662, 22.72], [2.42, 4.412, 22.723], [7.569, 2.088, 18.569], [9.5, 2.484, 19.085], [7.672, 9.343, 20.902], [5.524, 5.502, 18.767], [4.299, 5.653, 14.98], [3.222, 1.368, 13.869], [5.914, 1.606, 22.671], [1.934, 0.37, 18.403], [2.418, 6.854, 22.661], [9.598, 0.989, 15.773], [5.919, 6.857, 22.663], [4.168, 5.562, 22.291], [4.105, 0.746, 18.684], [4.166, 4.089, 20.903], [9.417, 9.661, 22.723], [9.421, 1.604, 22.671], [4.505, 8.899, 15.627], [7.58, 3.922, 17.786], [0.908, 2.262, 18.388], [2.417, 1.602, 22.674], [1.669, 9.16, 17.325], [5.917, 4.416, 22.717], [4.207, 7.149, 18.548], [7.531, 6.454, 16.854], [2.682, 9.755, 15.677], [2.417, 2.972, 21.198], [0.669, 6.813, 20.708], [4.17, 6.814, 20.708], [2.422, 9.66, 22.718], [5.02, 4.365, 16.322], [9.422, 6.855, 22.665], [0.864, 4.164, 17.61], [4.195, 7.059, 16.499], [0.669, 1.562, 20.716], [8.707, 0.188, 14.161], [2.536, 4.84, 14.865], [9.417, 2.974, 21.197], [4.338, 3.967, 18.118], [4.166, 1.563, 20.716], [5.922, 8.226, 21.189], [2.303, 7.941, 19.056], [4.172, 0.309, 22.298], [4.174, 9.342, 20.904], [8.229, 0.706, 17.226], [7.168, 9.328, 18.033], [0.669, 4.089, 20.906], [4.037, 1.865, 17.114], [6.201, 5.334, 14.159], [2.975, 5.461, 18.492], [0.317, 1.03, 12.883], [1.884, 8.954, 12.232], [7.47, 6.54, 13.02], [2.124, 0.499, 12.376], [7.187, 9.512, 14.396], [8.88, 5.125, 12.357], [0.825, 7.226, 17.075], [3.822, 8.471, 12.273], [6.027, 8.021, 19.086], [0.567, 4.141, 15.489], [6.478, 9.077, 16.212], [9.295, 7.496, 16.155], [2.764, 1.289, 15.711], [7.636, 4.544, 15.718], [5.294, 2.15, 12.466]]}, "run_times": ["melt and quench of 2 cells with the learned potential PET-MAD, 64 runs (162 atoms): 2,270 to 4,951 s each on 4 vCPUs (AMD EPYC, Intel Xeon).", "r²SCAN relaxation, 128 runs (162 atoms): 87 to 965 s each on 16 vCPUs (AMD EPYC, Intel Xeon).", "HSE06 single point, 4 runs (162 atoms): 624 to 1,263 s each on 16 vCPUs (AMD EPYC, Intel Xeon)."]}